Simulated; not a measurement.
{"formula": "BaCuSnSb", "space_group": "Cmcm", "property": "relaxed structure and formation energy", "method": {"name": "r²SCAN+rVV10", "program": "dft"}, "notes": ["A learned potential took the relaxation's first steps, and DFT finished it. No distortion of lower symmetry was looked for, except any that an order of spins or orbitals brings, so the crystal may be unstable against one.", "The values with spin–orbit coupling rest on a further run, with no atom moved. All the others leave it out.", "The hull is built from a list of measured and predicted phases of these elements, in the same method. Most of those were relaxed by a learned potential and then loosely by DFT, which in a few left the potential's cell as it was.", "In our tests the cohesive energies of 22 transition metals missed by 0.4 eV per atom on average, and a compound carries its elements' errors in proportion.", "The states at the Fermi level are averaged over about 0.1 eV.", "The formation energy is relative to bcc Ba, fcc Cu, grey Sn and rhombohedral Sb.", "Our list of phases has no other structure of this formula, so none was compared."], "structure": {"cell": {"a": 4.776, "b": 18.797, "c": 4.811}, "sites": [["Ba", "4c", 0, 0.1043, 0.25], ["Cu", "4c", 0, 0.3174, 0.25], ["Sn", "4c", 0, 0.7497, 0.25], ["Sb", "4c", 0, 0.4564, 0.25]], "relaxed_in": "r²SCAN+rVV10", "before_relaxation": {"source": "a calculated one, made by putting other elements into a structure from the Materials Project or the Crystallography Open Database and relaxing it with the learned potential PET-OMat", "space_group": "Cmcm", "cell": {"a": 4.878, "b": 19.035, "c": 4.839}, "sites": [["Ba", "4c", 0, 0.1044, 0.25], ["Cu", "4c", 0, 0.3163, 0.25], ["Sn", "4c", 0, 0.7485, 0.25], ["Sb", "4c", 0, 0.4545, 0.25]]}}, "values": {"formation_energy_eV_per_atom": -0.604, "energy_above_hull_meV_per_atom": 31, "cohesive_energy_eV_per_atom": 3.76, "band_gap_eV": 0.0, "states_at_fermi_level_per_eV_per_atom": 0.37, "unenhanced_sommerfeld_coefficient_mJ_per_K2_per_mol_of_atoms": 0.87, "density_g_per_cm3": 6.79, "volume_Å3_per_atom": 27.0, "magnetic_order": "none", "formation_energy_with_spin_orbit_eV_per_atom": -0.606, "band_gap_with_spin_orbit_eV": 0.0, "states_at_fermi_level_with_spin_orbit_per_eV_per_atom": 0.37, "dimensions_of_bonding": 3, "is_polar": false, "nearest_neighbours_Å": {"Cu–Sb": 2.61, "Cu–Sn": 2.71, "Ba–Sb": 3.58}, "neighbours": {"Ba": "6 Sb (4 at 3.58 and 2 at 3.66 Å), 4 Sn (2 at 3.63 and 2 at 3.65 Å) and 4 Cu at 3.70 Å", "Cu": "1 Sb at 2.61 Å, 4 Sn (2 at 2.71 and 2 at 2.72 Å) and 4 Ba at 3.70 Å", "Sn": "4 Cu (2 at 2.71 and 2 at 2.72 Å), 4 Sn at 3.39 Å and 4 Ba (2 at 3.63 and 2 at 3.65 Å)", "Sb": "1 Cu at 2.61 Å, 2 Sb at 2.91 Å and 6 Ba (4 at 3.58 and 2 at 3.66 Å)"}, "lowest_mixture_of_other_formulas": [{"formula": "Ba2Cu4SnSb3", "space_group": "P-4m2", "share_of_atoms": 0.417, "formation_energy_eV_per_atom": -0.537, "structure_is_from": "Alexandria"}, {"formula": "BaCuSn3", "space_group": "I4mm", "share_of_atoms": 0.292, "formation_energy_eV_per_atom": -0.459, "structure_is_by_analogy": true}, {"formula": "Ba5Sn2Sb6", "space_group": "Pbam", "share_of_atoms": 0.217, "formation_energy_eV_per_atom": -0.99, "structure_is_by_analogy": true}, {"formula": "BaCuSb", "space_group": "P6_3/mmc", "share_of_atoms": 0.075, "formation_energy_eV_per_atom": -0.837, "structure_is_from": "the Materials Project"}], "energy_above_that_mixture_meV_per_atom": 31}, "notes_on_the_results": {"notes": ["No moments survive from a start with parallel spins."], "on_the_method": {"known_error": "On compounds with a large volume per atom in our tests, it missed measured formation enthalpies by 0.06 eV per atom and volumes by 1.7% on average. Its competing phases and elements may have used any of our builds. Put on one zero, their energies agreed within 0.13 meV per atom in nine of ten, but about one magnetic run in fifty ended in another state."}}, "run_times": {"relaxation_and_ground_state": ["The learned potential PET-MAD, first guess at the structure, which DFT may not use (8 atoms): 11 s on 4 vCPUs (Intel Xeon).", "r²SCAN+rVV10 single point, 3 runs (8 atoms): from 10 s (144 k-points, spin-polarised, light settings) to 15 s (48 k-points, spin-polarised) on 4 vCPUs (AMD EPYC), summing to 36 s.", "r²SCAN+rVV10 single point (8 atoms, 448 k-points): 10 s on 16 vCPUs (AMD EPYC).", "r²SCAN+rVV10 relaxation, 2 runs (8 atoms): 12 s (160 k-points, 6 steps) and 17 s (448 k-points, 5 steps) on 16 vCPUs (AMD EPYC).", "r²SCAN+rVV10 single point with band energies (8 atoms, 216 k-points, bands at 202 k-points): 12 s on 16 vCPUs (AMD EPYC).", "r²SCAN+rVV10 single point with density of states (8 atoms, 100 k-points, 800-point k-mesh for the density of states): 15 s on 16 vCPUs (AMD EPYC).", "r²SCAN+rVV10+SOC single point with density of states (8 atoms, 100 k-points, 800-point k-mesh for the density of states): 34 s on 16 vCPUs (AMD EPYC).", "Together these used 30 vCPU-minutes."]}}